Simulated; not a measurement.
{"formula": "Zr2Au3Zn3", "space_group": "R3m", "property": "optical response and colour of a metal", "method": {"name": "r²SCAN", "program": "dft", "known_error": "In our tests on 21 metals, its reflectance near 633 nm missed the measured one by 4 percentage points in the median, but by 19 to 28 in copper, TiN and AuAl₂, and in an earlier test by 38 in VN."}, "notes": ["The spectrum is that of independent particles, without local fields or spin–orbit coupling. The free electrons' damping isn't calculated, but taken as 0.1 eV. The transitions between bands are smeared by 0.1 eV, and their lifetimes, which would smooth peaks and dips, are left out.", "A reflectance is a flat surface's at normal incidence, and the colour is that of its mirror reflection in daylight. They and ε are means over polarisations. The film is free-standing and has that mean ε, and the sunlight is AM1.5G. The sphere is far smaller than the wavelength, and a value for a range is a mean over photon energy.", "r²SCAN puts the filled d bands of Au too high, so any transitions from them begin too low, in a true metal by some tenths of an eV.", "The lowest plasmon is taken as the first energy at which ε₁ rises through zero with an ε₂ under 2, or under 5 if that zero is sharp. The strongest peak of energy loss can lie far higher. Over 8 eV ε₁ often grazes zero, so the plasmon can be many eV wide, and another zero could have counted. Its energy hasn't been tested against measurement."], "structure": {"cell": {"a": 4.613, "c": 22.637}, "sites": [["Zr", "3a", 0, 0, 0], ["Zr", "3a", 0, 0, 0.5006], ["Au", "3a", 0, 0, 0.122], ["Au", "3a", 0, 0, 0.6282], ["Au", "3a", 0, 0, 0.8747], ["Zn", "3a", 0, 0, 0.2518], ["Zn", "3a", 0, 0, 0.3759], ["Zn", "3a", 0, 0, 0.7498]], "relaxed_in": "r²SCAN", "starting_structure": "a calculated one from the Alexandria database"}, "values": {"unscreened_plasma_energy_of_free_electrons_eV": 3.98, "least_unscreened_plasma_energy_over_polarisations_eV": 3.78, "polarisation_of_plasmon_and_onset": "none, as they are those of the mean ε", "lowest_plasmon_eV": 13.25, "interband_onset_eV": null, "reflectance_percent": {"450 nm": 48, "550 nm": 48, "633 nm": 49, "650 nm": 50}, "permittivity_at_633_nm": {"ε1": 1.9, "ε2": 17}, "interband_ε2": {"0.5 eV": 48, "0.75 eV": 33, "1 eV": 30, "1.25 eV": 31, "1.5 eV": 27, "2 eV": 17, "3 eV": 16, "5 eV": 9.8}, "colour_CIELAB": {"L*": 75, "a*": 1, "b*": 1, "C*": 1}, "sunlight_absorbed_by_an_opaque_piece_percent": 44, "daylight_through_a_10_nm_film_percent": 26, "width_of_hyperbolic_range_eV": 0.0, "absorption_of_a_small_sphere_in_water_um2_per_um3": {"400 to 700 nm": 14, "700 to 1350 nm": 5.3}, "mean_interband_ε2_from_800_to_2500_nm": 32}, "ground_state": {"method": "r²SCAN", "program": "dft", "energy_above_hull_meV_per_atom": 25, "magnetic_order": "none"}, "notes_on_the_results": {"notes": ["The free electrons' plasma energy is 3.98 eV (4.1 across c and 3.8 along c). The mean ε₁ first rises through zero at 0.92 eV, but with an ε₂ of 32 that is too damped to count as a plasmon. The lowest zero that is sharp, or has little loss, is the plasmon at 13.25 eV.", "Up to 8 eV, the mean ε₂ of the transitions between bands has a local peak of 12 at 5.3 eV. It is already over 1 at 0.3 eV, the lowest energy that is looked at, so no onset is given. A clear window, in which it stays under 1 just above the plasmon, is looked for only where the plasmon lies under 5 eV.", "The absorption of a small sphere of it in water has no strong, clear peak between 0.5 and 5 eV, but rises to 46 μm² per μm³ by 5 eV. The sphere's plasmon needs ε₁ near −3.5 and a small ε₂.", "From 1.35 eV to 1.45 eV, ε₁ is negative for one polarisation and positive for another, and that is the widest of several such stretches. But to count as hyperbolic it has to be larger in size than ε₂ in both, and no such range is 0.05 eV wide. Within that stretch it comes nearest at 1.40 eV, where ε is −0.82 + 29i across c and 0.75 + 30i along c."]}, "run_times": {"this_property": ["r²SCAN single point with independent-particle optics (8 atoms, 500 k-points, 111 bands, k·p interpolation between the k-points): 81 s on 4 vCPUs (AMD EPYC)."]}}